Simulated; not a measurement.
{"formula": "LiTl3U2Se6", "space_group": "C2/m", "property": "relaxed structure and formation energy", "method": {"name": "r²SCAN+rVV10", "program": "dft", "known_error": "On compounds of Pa to Cm in our tests, with or without rVV10, it missed over 50 measured formation enthalpies by 0.07 to 0.08 eV per atom and 147 volumes by 2.2% on average. Its competing phases and elements may have used any of our builds. Put on one zero, their energies agreed within 0.13 meV per atom in nine of ten, but about one magnetic run in fifty ended in another state."}, "notes": ["A learned potential took the relaxation's first steps, and DFT finished it. No distortion of lower symmetry was looked for, except any that an order of spins or orbitals brings, so the crystal may be unstable against one.", "The values with spin–orbit coupling rest on a further run, with no atom moved and the spins started along c. All the others leave it out. With Pa to Cm we haven't tested the coupling's effect on the formation energy against measurement, and it can differ much between functionals and between programs.", "The hull is built from a list of measured and predicted phases of these elements, in the same method. Most of those were relaxed by a learned potential and then loosely by DFT, which in a few left the potential's cell as it was.", "In our tests the cohesive energies of Th to Cm missed by up to 1 eV per atom.", "Without spin–orbit coupling, which lowers free atoms of Tl, Pb, Bi and Po, the cohesive energy is too high.", "A label such as Tl1 counts that element's sites, in the structure's order.", "The formation energy is relative to bcc Li, hcp Tl, α-U and trigonal Se.", "Our list of phases has no other structure of this formula, so none was compared.", "A partly filled 5f shell has several states in r²SCAN, and a calculation can end in one that is up to 0.1 eV per atom above the lowest, with another gap and another ranking of the magnetic orders.", "The moments on uranium are the spins alone, without the orbital moment, which opposes the spin and is usually as large or larger. The real moments on uranium, and their order, may be quite different, or they may vanish.", "Uranium has no stable isotope, so this crystal is radioactive.", "r²SCAN+rVV10 can give a metal moments that are too large, or that the real one lacks, and can choose the wrong order."], "caution": "Some of these results are doubtful; see the notes after them.", "values": {"formation_energy_eV_per_atom": -1.147, "energy_above_hull_meV_per_atom": 0, "cohesive_energy_eV_per_atom": 4.22, "band_gap_eV": 0.0, "states_at_fermi_level_per_eV_per_atom": 0.19, "unenhanced_sommerfeld_coefficient_mJ_per_K2_per_mol_of_atoms": 0.44, "density_g_per_cm3": 7.66, "volume_Å3_per_atom": 28.37, "magnetic_order": "ferromagnetic", "kind_of_order_is_decided_in_this_method": true, "net_moment_μB_per_formula_unit": 4.0, "formation_energy_with_spin_orbit_eV_per_atom": -1.116, "band_gap_with_spin_orbit_eV": 0.0, "states_at_fermi_level_with_spin_orbit_per_eV_per_atom": 0.19, "dimensions_of_bonding": 3, "is_polar": false, "nearest_neighbours_Å": {"U–Se": 2.82, "Li–Se": 2.87, "Tl–Se": 3.25}, "neighbours": {"Li": "6 Se (2 at 2.87 and 4 at 2.95 Å) [LiSe₆ octahedron, angles 86 to 94°]", "Tl1": "6 Se (2 at 3.27 and 4 at 3.31 Å) [TlSe₆ octahedron, angles 77 to 103°]", "Tl2": "6 Se (2 at 3.25, 2 at 3.29 and 2 at 3.30 Å) [TlSe₆ octahedron, angles 76 to 105°]", "U": "6 Se (2 at 2.82, 2 at 2.83 and 2 at 2.84 Å) [USe₆ octahedron, angles 85 to 93°]", "Se1": "2 U at 2.82 Å, 1 Li at 2.87 Å and 3 Tl (1 at 3.27 and 2 at 3.30 Å)", "Se2": "2 U at 2.83 and 2.84 Å, 1 Li at 2.95 Å and 3 Tl (1 at 3.25, 1 at 3.29 and 1 at 3.31 Å)"}, "lowest_mixture_of_other_formulas": [{"formula": "Tl2USe3", "space_group": "Fddd", "share_of_atoms": 0.75, "formation_energy_eV_per_atom": -1.031, "structure_is_from": "Alexandria"}, {"formula": "Li2USe3", "space_group": "C2/m", "share_of_atoms": 0.25, "formation_energy_eV_per_atom": -1.497, "structure_is_by_analogy": true}], "energy_above_that_mixture_meV_per_atom": 0}, "structure": {"cell": {"a": 7.159, "b": 12.404, "c": 8.02, "beta": 107.02}, "sites": [["Li", "2a", 0, 0, 0], ["Tl", "2d", 0, 0.5, 0.5], ["Tl", "4h", 0, 0.1614, 0.5], ["U", "4g", 0, 0.3331, 0], ["Se", "4i", 0.2747, 0, 0.8007], ["Se", "8j", 0.2415, 0.1731, 0.2085]], "relaxed_in": "r²SCAN+rVV10", "before_relaxation": {"source": "a calculated one from the Alexandria database", "space_group": "C2/m", "cell": {"a": 7.202, "b": 12.489, "c": 8.098, "beta": 107.03}, "sites": [["Li", "2a", 0, 0, 0], ["Tl", "2d", 0, 0.5, 0.5], ["Tl", "4h", 0, 0.1622, 0.5], ["U", "4g", 0, 0.3328, 0], ["Se", "4i", 0.276, 0, 0.8031], ["Se", "8j", 0.2403, 0.1726, 0.2044]]}}, "notes_on_the_results": {"notes": ["The states at the Fermi level are averaged over about 0.1 eV. Its bands overlap so little that this average may be what gives it most of them, so they and the Sommerfeld coefficient are only rough.", "Through its 6 Se, Li shares edges with 6 Tl and 6 U, and corners with 6 Tl. Through its 6 Se, each Tl shares edges with 2 Li, 6 Tl and 4 U, and corners with 2 Li and 4 U. Through its 6 Se, U shares edges with 3 Li, 6 Tl and 3 U, and corners with 6 Tl.", "The gap depends on the magnetic order: on the k-points of the final runs in r²SCAN+rVV10, an order with opposed spins at +14.9 meV per U has a gap of about 0.4 eV, where the given order has none.", "It has no gap, as the valence and conduction bands overlap, by at least 0.04 eV. r²SCAN puts the filled 5f levels of uranium too high and the empty ones too low, which can close a gap, and then makes its magnetic order unreliable.", "With spin–orbit coupling any gap is at most 0.04 eV.", "Its bands, in r²SCAN+rVV10, touch or overlap only slightly, and that functional can close a real gap."]}, "run_times": {"relaxation_and_ground_state": ["The learned potential PET-OMat, first guess at the structure, which DFT may not use (12 atoms): 8 s on 4 vCPUs (AMD EPYC).", "r²SCAN+rVV10 single point (12 atoms, 30 k-points, spin-polarised): 27 s on 4 vCPUs (AMD EPYC).", "r²SCAN+rVV10 single point, 14 runs (light settings): from 5 s (12 atoms, 100 k-points) to 58 s (12 atoms, 120 k-points, spin-polarised) on 16 vCPUs (Intel Xeon), summing to 8.3 min.", "r²SCAN+rVV10 relaxation, 9 runs (spin-polarised): from 3.0 min (12 atoms, 108 k-points, 4 steps) to 12 min (24 atoms, 32 k-points, 7 steps) on 16 vCPUs (Intel Xeon), summing to 56 min.", "r²SCAN+rVV10 relaxation, 6 runs (24 atoms, spin-polarised): from 6.3 min (75 k-points, 2 steps) to 36 min (32 k-points, 7 steps) on 32 vCPUs (Intel Xeon), summing to 1.7 h.", "r²SCAN+rVV10 single point, 4 runs (spin-polarised): from 3.3 min (24 atoms, 50 k-points, light settings) to 19 min (24 atoms, 60 k-points) on 16 vCPUs (Intel Xeon), summing to 32 min.", "r²SCAN+rVV10 single point (24 atoms, 72 k-points, spin-polarised): 9.6 min on 32 vCPUs (Intel Xeon).", "r²SCAN+rVV10 single point with band energies (12 atoms, 294 k-points, bands at 215 k-points, spin-polarised): 2.1 min on 16 vCPUs (Intel Xeon).", "r²SCAN+rVV10 single point with band energies, 4 runs (12 atoms, 294 k-points, spin-polarised): from 2.5 min (bands at 62 k-points) to 4.0 min (bands at 215 k-points) on 16 vCPUs (Intel Xeon), summing to 13 min.", "r²SCAN+rVV10 single point with density of states (12 atoms, 4×4×4 k-mesh, 8×8×8 k-mesh for the density of states, spin-polarised): 55 s on 16 vCPUs (Intel Xeon).", "r²SCAN+rVV10+SOC single point with density of states (12 atoms, 4×4×4 k-mesh, 8×8×8 k-mesh for the density of states): 7.2 min on 16 vCPUs (Intel Xeon).", "r²SCAN+rVV10+SOC single point with band energies (12 atoms, 4×4×4 k-mesh, bands at 17 k-points): 57 s on 16 vCPUs (Intel Xeon).", "Together these used 91 vCPU-hours."]}}